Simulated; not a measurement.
{"material": "amorphous Zn₀.₇Y₀.₃O₀.₇N₀.₃ on 4H-SiC", "family": "amorphous insulators on GaN and silicon carbide", "design": {"channel": "4H-SiC", "host": "Zn", "guest": "Y", "share": 0.3, "nitrogen": 0.3}, "what": "one periodic stack of amorphous Zn₀.₇Y₀.₃O₀.₇N₀.₃ and 4H-SiC(0001), with two interfaces", "formula": "Y18Zn42C120H24N22O48Si120", "method": "Quenched from the melt with the learned potential PET-MAD, and partly relaxed in r²SCAN with the channel's inner planes held. The barriers use this stack's line-up, HSE06 edges for the channel, and dielectric-dependent PBE0 edges for the vibrating glass. The channel is two mirrored halves, whose backs are capped with hydrogen and face each other across a gap.", "check_against_measurements": {"summary": "Barriers for holes were compared with 18 photoemission values from three groups, mostly of simple oxides on GaN. A change of insulator within one group's values was 0.63 eV off, against 1.03 eV for predicting no change, but among the metal oxides alone it was hardly better than predicting no change. Barriers for electrons failed the same check (1.6 eV off, no better than no change), and oxynitrides, the interface's own dipole and the other properties are unchecked.", "properties": {"barrier for holes": {"bar": "missed, with an error in a change of 0.63 eV, where 0.5 was allowed and predicting no change gives 1.03", "least_change_taken_as_resolved": "0.65 eV"}}, "failed": {"barrier for electrons": "an error in a change of 1.63 eV, against a bar of 0.50 and 1.60 for predicting no change"}}, "caveats": ["The hybrid's gaps of these glasses can miss those of real films by about 2 eV either way. Silica's is 9.9 eV against a measured 8.9 (Afanas'ev and Stesmans, 2000), and MgO's barriers on GaN are 2.3 eV for holes and 0.1 for electrons, against a measured 1.2 and 2.8 (Supardan and colleagues, 2019)."], "caution": "Some of these results are doubtful; see the notes after them.", "quench_ps": 13.8, "barriers_ev": {"electrons": -1.969, "holes": 1.515}, "r2scan_gap_at_one_k_point_ev": 0.509, "largest_force_left_ev_angstrom": 0.255, "structure_from_learned_potential": {"lattice_angstrom": [[9.228, 5.328, 0.0], [-9.228, 5.328, 0.0], [0.0, 0.0, 48.491]], "sites_fractional": [["Si", 0.0014, 0.5044, 0.5652], ["Si", 0.1699, 0.8369, 0.566], ["Si", 0.0008, 0.0007, 0.5654], ["Si", 0.1642, 0.3364, 0.5668], ["Si", 0.3363, 0.6706, 0.566], ["Si", 0.3351, 0.1725, 0.5677], ["Si", 0.503, 0.5031, 0.5669], ["Si", 0.668, 0.8362, 0.5637], ["Si", 0.5004, 0.0041, 0.5631], ["Si", 0.6715, 0.3362, 0.5655], ["Si", 0.8378, 0.6688, 0.5663], ["Si", 0.8308, 0.1656, 0.5649], ["C", 0.1697, 0.6702, 0.5525], ["C", 0.3325, 0.0042, 0.5523], ["C", 0.1671, 0.1696, 0.5532], ["C", 0.3354, 0.5024, 0.5532], ["C", 0.5007, 0.8352, 0.5515], ["C", 0.5032, 0.3371, 0.5532], ["C", 0.6695, 0.6681, 0.5529], ["C", 0.8351, 0.0007, 0.5513], ["C", 0.6674, 0.1699, 0.5511], ["C", 0.8351, 0.5033, 0.5521], ["C", 0.0023, 0.8347, 0.5525], ["C", 0.999, 0.3357, 0.5523], ["Si", 0.1673, 0.6673, 0.5136], ["Si", 0.3325, 0.001, 0.5135], ["Si", 0.1669, 0.1674, 0.5141], ["Si", 0.3336, 0.5001, 0.514], ["Si", 0.4998, 0.8332, 0.513], ["Si", 0.5002, 0.3339, 0.514], ["Si", 0.6671, 0.6663, 0.5137], ["Si", 0.8339, 0.0003, 0.5131], ["Si", 0.667, 0.1677, 0.513], ["Si", 0.8334, 0.5005, 0.5134], ["Si", 0.0004, 0.8335, 0.5136], ["Si", 1.0, 0.3338, 0.5137], ["C", 0.1667, 0.5, 0.5003], ["C", 0.3333, 0.8333, 0.5003], ["C", 0.1667, 1.0, 0.5003], ["C", 0.3333, 0.3333, 0.5003], ["C", 0.5, 0.6667, 0.5003], ["C", 0.5, 0.1667, 0.5003], ["C", 0.6667, 0.5, 0.5003], ["C", 0.8333, 0.8333, 0.5003], ["C", 0.6667, 1.0, 0.5003], ["C", 0.8333, 0.3333, 0.5003], ["C", 0.0, 0.6667, 0.5003], ["C", 0.0, 0.1667, 0.5003], ["Si", 0.1667, 0.5, 0.4613], ["Si", 0.3333, 0.8333, 0.4613], ["Si", 0.1667, 1.0, 0.4613], ["Si", 0.3333, 0.3333, 0.4613], ["Si", 0.5, 0.6667, 0.4613], ["Si", 0.5, 0.1667, 0.4613], ["Si", 0.6667, 0.5, 0.4613], ["Si", 0.8333, 0.8333, 0.4613], ["Si", 0.6667, 1.0, 0.4613], ["Si", 0.8333, 0.3333, 0.4613], ["Si", 0.0, 0.6667, 0.4613], ["Si", 0.0, 0.1667, 0.4613], ["C", 0.1667, 0.6667, 0.4483], ["C", 0.3333, 0.0, 0.4483], ["C", 0.1667, 0.1667, 0.4483], ["C", 0.3333, 0.5, 0.4483], ["C", 0.5, 0.8333, 0.4483], ["C", 0.5, 0.3333, 0.4483], ["C", 0.6667, 0.6667, 0.4483], ["C", 0.8333, 0.0, 0.4483], ["C", 0.6667, 0.1667, 0.4483], ["C", 0.8333, 0.5, 0.4483], ["C", 0.0, 0.8333, 0.4483], ["C", 0.0, 0.3333, 0.4483], ["Si", 0.1667, 0.6667, 0.4094], ["Si", 0.3333, 0.0, 0.4094], ["Si", 0.1667, 0.1667, 0.4094], ["Si", 0.3333, 0.5, 0.4094], ["Si", 0.5, 0.8333, 0.4094], ["Si", 0.5, 0.3333, 0.4094], ["Si", 0.6667, 0.6667, 0.4094], ["Si", 0.8333, 0.0, 0.4094], ["Si", 0.6667, 0.1667, 0.4094], ["Si", 0.8333, 0.5, 0.4094], ["Si", 0.0, 0.8333, 0.4094], ["Si", 0.0, 0.3333, 0.4094], ["C", 1.0, 0.5, 0.3965], ["C", 0.1667, 0.8333, 0.3965], ["C", 0.0, 0.0, 0.3965], ["C", 0.1667, 0.3333, 0.3965], ["C", 0.3333, 0.6667, 0.3965], ["C", 0.3333, 0.1667, 0.3965], ["C", 0.5, 0.5, 0.3965], ["C", 0.6667, 0.8333, 0.3965], ["C", 0.5, 1.0, 0.3965], ["C", 0.6667, 0.3333, 0.3965], ["C", 0.8333, 0.6667, 0.3965], ["C", 0.8333, 0.1667, 0.3965], ["Si", 1.0, 0.5, 0.3574], ["Si", 0.1667, 0.8333, 0.3574], ["Si", 0.0, 0.0, 0.3574], ["Si", 0.1667, 0.3333, 0.3574], ["Si", 0.3333, 0.6667, 0.3574], ["Si", 0.3333, 0.1667, 0.3574], ["Si", 0.5, 0.5, 0.3574], ["Si", 0.6667, 0.8333, 0.3574], ["Si", 0.5, 1.0, 0.3574], ["Si", 0.6667, 0.3333, 0.3574], ["Si", 0.8333, 0.6667, 0.3574], ["Si", 0.8333, 0.1667, 0.3574], ["C", 0.1667, 0.6667, 0.3444], ["C", 0.3333, 0.0, 0.3444], ["C", 0.1667, 0.1667, 0.3444], ["C", 0.3333, 0.5, 0.3444], ["C", 0.5, 0.8333, 0.3444], ["C", 0.5, 0.3333, 0.3444], ["C", 0.6667, 0.6667, 0.3444], ["C", 0.8333, 0.0, 0.3444], ["C", 0.6667, 0.1667, 0.3444], ["C", 0.8333, 0.5, 0.3444], ["C", 0.0, 0.8333, 0.3444], ["C", 0.0, 0.3333, 0.3444], ["H", 0.1667, 0.6667, 0.3224], ["H", 0.3333, 0.0, 0.3224], ["H", 0.1667, 0.1667, 0.3224], ["H", 0.3333, 0.5, 0.3224], ["H", 0.5, 0.8333, 0.3224], ["H", 0.5, 0.3333, 0.3224], ["H", 0.6667, 0.6667, 0.3224], ["H", 0.8333, 0.0, 0.3224], ["H", 0.6667, 0.1667, 0.3224], ["H", 0.8333, 0.5, 0.3224], ["H", 0.0, 0.8333, 0.3224], ["H", 0.0, 0.3333, 0.3224], ["Si", 0.9996, 0.5061, 0.0015], ["Si", 0.1675, 0.8367, 0.9993], ["Si", 0.0004, 0.0033, 0.9992], ["Si", 0.1643, 0.3374, 0.9976], ["Si", 0.3303, 0.6712, 0.9998], ["Si", 0.3289, 0.1695, 0.9992], ["Si", 0.4972, 0.508, 0.0012], ["Si", 0.6652, 0.8367, 0.0005], ["Si", 0.499, 0.0027, 0.0009], ["Si", 0.6665, 0.3429, 0.9966], ["Si", 0.8321, 0.6722, 0.0002], ["Si", 0.8351, 0.1711, 0.9978], ["C", 0.1665, 0.6718, 0.0137], ["C", 0.3322, 0.0041, 0.0127], ["C", 0.1647, 0.1708, 0.0125], ["C", 0.3291, 0.5033, 0.0129], ["C", 0.4985, 0.8358, 0.0133], ["C", 0.4987, 0.3379, 0.0117], ["C", 0.6661, 0.6709, 0.0137], ["C", 0.8333, 0.0042, 0.0124], ["C", 0.6678, 0.1735, 0.0114], ["C", 0.8304, 0.504, 0.0127], ["C", 0.0007, 0.8371, 0.0126], ["C", 0.9988, 0.3364, 0.0124], ["Si", 0.1669, 0.6677, 0.0521], ["Si", 0.3328, 0.0007, 0.0517], ["Si", 0.1663, 0.1676, 0.0514], ["Si", 0.3319, 0.5001, 0.0517], ["Si", 0.4997, 0.8335, 0.052], ["Si", 0.5001, 0.3338, 0.0512], ["Si", 0.6667, 0.6674, 0.0522], ["Si", 0.8336, 0.0013, 0.0515], ["Si", 0.6676, 0.1687, 0.051], ["Si", 0.832, 0.5, 0.0516], ["Si", 0.0004, 0.834, 0.0516], ["Si", 0.9998, 0.3332, 0.0514], ["C", 0.1667, 0.5, 0.0648], ["C", 0.3333, 0.8333, 0.0648], ["C", 0.1667, 1.0, 0.0648], ["C", 0.3333, 0.3333, 0.0648], ["C", 0.5, 0.6667, 0.0648], ["C", 0.5, 0.1667, 0.0648], ["C", 0.6667, 0.5, 0.0648], ["C", 0.8333, 0.8333, 0.0648], ["C", 0.6667, 1.0, 0.0648], ["C", 0.8333, 0.3333, 0.0648], ["C", 0.0, 0.6667, 0.0648], ["C", 0.0, 0.1667, 0.0648], ["Si", 0.1667, 0.5, 0.1038], ["Si", 0.3333, 0.8333, 0.1038], ["Si", 0.1667, 1.0, 0.1038], ["Si", 0.3333, 0.3333, 0.1038], ["Si", 0.5, 0.6667, 0.1038], ["Si", 0.5, 0.1667, 0.1038], ["Si", 0.6667, 0.5, 0.1038], ["Si", 0.8333, 0.8333, 0.1038], ["Si", 0.6667, 1.0, 0.1038], ["Si", 0.8333, 0.3333, 0.1038], ["Si", 0.0, 0.6667, 0.1038], ["Si", 0.0, 0.1667, 0.1038], ["C", 0.1667, 0.6667, 0.1169], ["C", 0.3333, 0.0, 0.1169], ["C", 0.1667, 0.1667, 0.1169], ["C", 0.3333, 0.5, 0.1169], ["C", 0.5, 0.8333, 0.1169], ["C", 0.5, 0.3333, 0.1169], ["C", 0.6667, 0.6667, 0.1169], ["C", 0.8333, 0.0, 0.1169], ["C", 0.6667, 0.1667, 0.1169], ["C", 0.8333, 0.5, 0.1169], ["C", 0.0, 0.8333, 0.1169], ["C", 0.0, 0.3333, 0.1169], ["Si", 0.1667, 0.6667, 0.1558], ["Si", 0.3333, 0.0, 0.1558], ["Si", 0.1667, 0.1667, 0.1558], ["Si", 0.3333, 0.5, 0.1558], ["Si", 0.5, 0.8333, 0.1558], ["Si", 0.5, 0.3333, 0.1558], ["Si", 0.6667, 0.6667, 0.1558], ["Si", 0.8333, 0.0, 0.1558], ["Si", 0.6667, 0.1667, 0.1558], ["Si", 0.8333, 0.5, 0.1558], ["Si", 0.0, 0.8333, 0.1558], ["Si", 0.0, 0.3333, 0.1558], ["C", 1.0, 0.5, 0.1686], ["C", 0.1667, 0.8333, 0.1686], ["C", 0.0, 0.0, 0.1686], ["C", 0.1667, 0.3333, 0.1686], ["C", 0.3333, 0.6667, 0.1686], ["C", 0.3333, 0.1667, 0.1686], ["C", 0.5, 0.5, 0.1686], ["C", 0.6667, 0.8333, 0.1686], ["C", 0.5, 1.0, 0.1686], ["C", 0.6667, 0.3333, 0.1686], ["C", 0.8333, 0.6667, 0.1686], ["C", 0.8333, 0.1667, 0.1686], ["Si", 1.0, 0.5, 0.2077], ["Si", 0.1667, 0.8333, 0.2077], ["Si", 0.0, 0.0, 0.2077], ["Si", 0.1667, 0.3333, 0.2077], ["Si", 0.3333, 0.6667, 0.2077], ["Si", 0.3333, 0.1667, 0.2077], ["Si", 0.5, 0.5, 0.2077], ["Si", 0.6667, 0.8333, 0.2077], ["Si", 0.5, 1.0, 0.2077], ["Si", 0.6667, 0.3333, 0.2077], ["Si", 0.8333, 0.6667, 0.2077], ["Si", 0.8333, 0.1667, 0.2077], ["C", 0.1667, 0.6667, 0.2207], ["C", 0.3333, 0.0, 0.2207], ["C", 0.1667, 0.1667, 0.2207], ["C", 0.3333, 0.5, 0.2207], ["C", 0.5, 0.8333, 0.2207], ["C", 0.5, 0.3333, 0.2207], ["C", 0.6667, 0.6667, 0.2207], ["C", 0.8333, 0.0, 0.2207], ["C", 0.6667, 0.1667, 0.2207], ["C", 0.8333, 0.5, 0.2207], ["C", 0.0, 0.8333, 0.2207], ["C", 0.0, 0.3333, 0.2207], ["H", 0.1667, 0.6667, 0.2428], ["H", 0.3333, 0.0, 0.2428], ["H", 0.1667, 0.1667, 0.2428], ["H", 0.3333, 0.5, 0.2428], ["H", 0.5, 0.8333, 0.2428], ["H", 0.5, 0.3333, 0.2428], ["H", 0.6667, 0.6667, 0.2428], ["H", 0.8333, 0.0, 0.2428], ["H", 0.6667, 0.1667, 0.2428], ["H", 0.8333, 0.5, 0.2428], ["H", 0.0, 0.8333, 0.2428], ["H", 0.0, 0.3333, 0.2428], ["N", 0.2182, 0.9461, 0.7992], ["N", 0.1219, 0.2222, 0.7951], ["Y", 0.0202, 0.6923, 0.6316], ["O", 0.5575, 0.0501, 0.8285], ["Y", 0.9939, 0.6662, 0.939], ["Y", 0.8501, 0.795, 0.8744], ["Zn", 0.6599, 0.1716, 0.9531], ["N", 0.8358, 0.1719, 0.9611], ["N", 0.0481, 0.4388, 0.7088], ["N", 0.4755, 0.9213, 0.7678], ["Zn", 0.5499, 0.7965, 0.7807], ["Zn", 0.169, 0.6195, 0.7274], ["N", 0.7483, 0.9402, 0.7947], ["Zn", 0.6122, 0.8729, 0.8932], ["Zn", 0.6382, 0.6105, 0.7391], ["O", 0.2614, 0.039, 0.8595], ["Zn", 0.3104, 0.3003, 0.7266], ["Zn", 0.7937, 0.4625, 0.774], ["N", 0.4544, 0.0874, 0.7086], ["Y", 0.3555, 0.8678, 0.9346], ["O", 0.3605, 0.3473, 0.8516], ["Zn", 0.3861, 0.5936, 0.6896], ["Zn", 0.5315, 0.3174, 0.6208], ["N", 0.1434, 0.7898, 0.7339], ["Zn", 0.5381, 0.92, 0.6896], ["Zn", 0.3715, 0.563, 0.7586], ["O", 0.7545, 0.3531, 0.6655], ["N", 0.4988, 0.4491, 0.915], ["O", 0.8307, 0.6778, 0.9664], ["Y", 0.1157, 0.7045, 0.7891], ["Y", 0.118, 0.3269, 0.6756], ["Zn", 0.5953, 0.2107, 0.6821], ["Zn", 0.6767, 0.0471, 0.7662], ["O", 0.9922, 0.9915, 0.5993], ["Zn", 0.1502, 0.1685, 0.9432], ["Zn", 0.0664, 0.6139, 0.881], ["O", 0.6752, 0.8243, 0.8585], ["Zn", 0.3407, 0.3242, 0.892], ["Y", 0.4958, 0.1068, 0.867], ["O", 0.3275, 0.6777, 0.9662], ["Zn", 0.1925, 0.5154, 0.6222], ["N", 0.1533, 0.339, 0.6019], ["Y", 0.1415, 0.1617, 0.844], ["O", 0.6895, 0.3441, 0.5994], ["Zn", 0.9604, 0.7818, 0.7408], ["O", 0.0562, 0.518, 0.6493], ["O", 0.7949, 0.8965, 0.9125], ["Zn", 0.9278, 0.4833, 0.6853], ["N", 0.1629, 0.3429, 0.962], ["O", 0.8509, 0.676, 0.6003], ["O", 0.6904, 0.0806, 0.8835], ["O", 0.6678, 0.8334, 0.9669], ["O", 0.0012, 0.5175, 0.5988], ["Zn", 0.8319, 0.8323, 0.6184], ["O", 0.4215, 0.5087, 0.7233], ["Zn", 0.5106, 0.4155, 0.7817], ["Zn", 0.5282, 0.2396, 0.735], ["Y", 0.7426, 0.0251, 0.838], ["O", 0.6635, 0.8335, 0.5976], ["Zn", 0.791, 0.9867, 0.6651], ["O", 0.1983, 0.1959, 0.6969], ["Zn", 0.2216, 0.1136, 0.7849], ["O", 0.0006, 0.0026, 0.9654], ["Y", 0.837, 0.4626, 0.8351], ["O", 0.174, 0.8378, 0.6], ["O", 0.6664, 0.4319, 0.7443], ["O", 0.649, 0.4104, 0.8061], ["N", 0.7371, 0.7915, 0.6535], ["O", 0.2033, 0.5665, 0.7683], ["Y", 0.5126, 0.6879, 0.6311], ["N", 0.5536, 0.6169, 0.7783], ["O", 0.7458, 0.6135, 0.8446], ["Zn", 0.1235, 0.8041, 0.6946], ["O", 0.4985, 0.9993, 0.9672], ["N", 0.0523, 0.663, 0.8425], ["O", 0.9373, 0.4376, 0.7946], ["O", 0.9372, 0.666, 0.6764], ["Y", 0.3539, 0.9998, 0.6278], ["Zn", 0.8071, 0.7388, 0.6847], ["Zn", 0.9365, 0.0795, 0.7844], ["O", 0.6539, 0.3377, 0.8663], ["Zn", 0.0848, 0.3794, 0.7888], ["O", 0.3755, 0.2483, 0.7594], ["N", 0.1415, 0.163, 0.9013], ["O", 0.3182, 0.1702, 0.9653], ["Zn", 0.3639, 0.9148, 0.7349], ["N", 0.3422, 0.1803, 0.6028], ["Zn", 0.1355, 0.8717, 0.8374], ["Y", 0.8578, 0.3305, 0.6285], ["O", 0.0015, 0.517, 0.9682], ["N", 0.3304, 0.4937, 0.6538], ["Zn", 0.5568, 0.443, 0.8445], ["Zn", 0.9386, 0.2856, 0.7297], ["Zn", 0.6551, 0.0063, 0.6172], ["N", 0.9239, 0.1747, 0.6543], ["Zn", 0.2174, 0.0183, 0.8999], ["N", 0.9631, 0.4396, 0.9077], ["Y", 0.9266, 0.2073, 0.8949], ["Zn", 0.3125, 0.3362, 0.6197], ["Zn", 0.9919, 0.158, 0.6171], ["O", 0.9589, 0.2049, 0.8524], ["O", 0.5076, 0.508, 0.6012], ["O", 0.5208, 0.9103, 0.6478], ["Zn", 0.4163, 0.9907, 0.8002], ["O", 0.4275, 0.0711, 0.9106], ["O", 0.4962, 0.5241, 0.9673], ["O", 0.344, 0.6763, 0.5999], ["O", 0.8489, 0.1133, 0.7459], ["Zn", 0.4771, 0.3337, 0.9484], ["N", 0.6627, 0.3493, 0.96], ["O", 0.9616, 0.9229, 0.8376], ["Zn", 0.3017, 0.1013, 0.6838], ["O", 0.3677, 0.7462, 0.7064], ["N", 0.8207, 0.1552, 0.5993], ["O", 0.1916, 0.9038, 0.6609], ["Zn", 0.7513, 0.9339, 0.7171], ["O", 0.8183, 0.6354, 0.9092], ["O", 0.4532, 0.7428, 0.9153], ["N", 0.8006, 0.7824, 0.7235], ["O", 0.9057, 0.6861, 0.7797], ["O", 0.1529, 0.7976, 0.9068], ["O", 0.4545, 0.2001, 0.6542], ["Y", 0.3335, 0.5242, 0.9373], ["Zn", 0.831, 0.9986, 0.9479], ["Y", 0.7764, 0.7443, 0.8069], ["O", 0.1718, 0.8317, 0.9656], ["Y", 0.674, 0.6806, 0.9368], ["O", 0.4981, 0.004, 0.5962], ["Zn", 0.9965, 0.3632, 0.9468], ["Y", 0.6999, 0.4021, 0.9093]]}, "structure_after_r2scan": {"lattice_angstrom": [[9.228, 5.328, 0.0], [-9.228, 5.328, 0.0], [0.0, 0.0, 48.491]], "sites_fractional": [["Si", 0.9998, 0.5, 0.5643], ["Si", 0.1675, 0.8322, 0.5652], ["Si", 0.9998, 0.9964, 0.5651], ["Si", 0.1643, 0.3319, 0.5662], ["Si", 0.3357, 0.6672, 0.5655], ["Si", 0.3344, 0.1693, 0.5673], ["Si", 0.5024, 0.5003, 0.5663], ["Si", 0.6671, 0.8324, 0.5636], ["Si", 0.5001, 0.0006, 0.5631], ["Si", 0.6711, 0.3329, 0.5654], ["Si", 0.8364, 0.6645, 0.5655], ["Si", 0.8299, 0.1615, 0.565], ["C", 0.1686, 0.6664, 0.5525], ["C", 0.332, 0.0007, 0.5526], ["C", 0.1664, 0.1657, 0.5532], ["C", 0.3344, 0.4992, 0.5531], ["C", 0.5004, 0.8325, 0.5517], ["C", 0.5027, 0.3341, 0.5534], ["C", 0.6689, 0.6654, 0.5528], ["C", 0.8341, 0.9975, 0.5516], ["C", 0.6668, 0.1666, 0.5515], ["C", 0.834, 0.4995, 0.552], ["C", 0.001, 0.8312, 0.5523], ["C", 0.9984, 0.332, 0.5525], ["Si", 0.1672, 0.6666, 0.5133], ["Si", 0.3325, 0.0005, 0.5135], ["Si", 0.1667, 0.1665, 0.5138], ["Si", 0.3334, 0.4996, 0.5138], ["Si", 0.4997, 0.8327, 0.5129], ["Si", 0.5004, 0.3333, 0.5139], ["Si", 0.6671, 0.666, 0.5134], ["Si", 0.8337, 0.9997, 0.513], ["Si", 0.6669, 0.1672, 0.513], ["Si", 0.8331, 0.4998, 0.5131], ["Si", 0.0002, 0.833, 0.5133], ["Si", 0.9996, 0.3329, 0.5135], ["C", 0.1667, 0.5, 0.5003], ["C", 0.3333, 0.8333, 0.5003], ["C", 0.1667, 1.0, 0.5003], ["C", 0.3333, 0.3333, 0.5003], ["C", 0.5, 0.6667, 0.5003], ["C", 0.5, 0.1667, 0.5003], ["C", 0.6667, 0.5, 0.5003], ["C", 0.8333, 0.8333, 0.5003], ["C", 0.6667, 1.0, 0.5003], ["C", 0.8333, 0.3333, 0.5003], ["C", 0.0, 0.6667, 0.5003], ["C", 0.0, 0.1667, 0.5003], ["Si", 0.1667, 0.5, 0.4613], ["Si", 0.3333, 0.8333, 0.4613], ["Si", 0.1667, 1.0, 0.4613], ["Si", 0.3333, 0.3333, 0.4613], ["Si", 0.5, 0.6667, 0.4613], ["Si", 0.5, 0.1667, 0.4613], ["Si", 0.6667, 0.5, 0.4613], ["Si", 0.8333, 0.8333, 0.4613], ["Si", 0.6667, 1.0, 0.4613], ["Si", 0.8333, 0.3333, 0.4613], ["Si", 0.0, 0.6667, 0.4613], ["Si", 0.0, 0.1667, 0.4613], ["C", 0.1667, 0.6667, 0.4483], ["C", 0.3333, 0.0, 0.4483], ["C", 0.1667, 0.1667, 0.4483], ["C", 0.3333, 0.5, 0.4483], ["C", 0.5, 0.8333, 0.4483], ["C", 0.5, 0.3333, 0.4483], ["C", 0.6667, 0.6667, 0.4483], ["C", 0.8333, 0.0, 0.4483], ["C", 0.6667, 0.1667, 0.4483], ["C", 0.8333, 0.5, 0.4483], ["C", 0.0, 0.8333, 0.4483], ["C", 0.0, 0.3333, 0.4483], ["Si", 0.1667, 0.6667, 0.4094], ["Si", 0.3333, 0.0, 0.4094], ["Si", 0.1667, 0.1667, 0.4094], ["Si", 0.3333, 0.5, 0.4094], ["Si", 0.5, 0.8333, 0.4094], ["Si", 0.5, 0.3333, 0.4094], ["Si", 0.6667, 0.6667, 0.4094], ["Si", 0.8333, 0.0, 0.4094], ["Si", 0.6667, 0.1667, 0.4094], ["Si", 0.8333, 0.5, 0.4094], ["Si", 0.0, 0.8333, 0.4094], ["Si", 0.0, 0.3333, 0.4094], ["C", 1.0, 0.5, 0.3965], ["C", 0.1667, 0.8333, 0.3965], ["C", 0.0, 0.0, 0.3965], ["C", 0.1667, 0.3333, 0.3965], ["C", 0.3333, 0.6667, 0.3965], ["C", 0.3333, 0.1667, 0.3965], ["C", 0.5, 0.5, 0.3965], ["C", 0.6667, 0.8333, 0.3965], ["C", 0.5, 1.0, 0.3965], ["C", 0.6667, 0.3333, 0.3965], ["C", 0.8333, 0.6667, 0.3965], ["C", 0.8333, 0.1667, 0.3965], ["Si", 1.0, 0.5, 0.3574], ["Si", 0.1667, 0.8333, 0.3574], ["Si", 0.0, 0.0, 0.3574], ["Si", 0.1667, 0.3333, 0.3574], ["Si", 0.3333, 0.6667, 0.3574], ["Si", 0.3333, 0.1667, 0.3574], ["Si", 0.5, 0.5, 0.3574], ["Si", 0.6667, 0.8333, 0.3574], ["Si", 0.5, 1.0, 0.3574], ["Si", 0.6667, 0.3333, 0.3574], ["Si", 0.8333, 0.6667, 0.3574], ["Si", 0.8333, 0.1667, 0.3574], ["C", 0.1667, 0.6667, 0.3444], ["C", 0.3333, 0.0, 0.3444], ["C", 0.1667, 0.1667, 0.3444], ["C", 0.3333, 0.5, 0.3444], ["C", 0.5, 0.8333, 0.3444], ["C", 0.5, 0.3333, 0.3444], ["C", 0.6667, 0.6667, 0.3444], ["C", 0.8333, 0.0, 0.3444], ["C", 0.6667, 0.1667, 0.3444], ["C", 0.8333, 0.5, 0.3444], ["C", 0.0, 0.8333, 0.3444], ["C", 0.0, 0.3333, 0.3444], ["H", 0.1667, 0.6667, 0.3224], ["H", 0.3333, 0.0, 0.3224], ["H", 0.1667, 0.1667, 0.3224], ["H", 0.3333, 0.5, 0.3224], ["H", 0.5, 0.8333, 0.3224], ["H", 0.5, 0.3333, 0.3224], ["H", 0.6667, 0.6667, 0.3224], ["H", 0.8333, 0.0, 0.3224], ["H", 0.6667, 0.1667, 0.3224], ["H", 0.8333, 0.5, 0.3224], ["H", 0.0, 0.8333, 0.3224], ["H", 0.0, 0.3333, 0.3224], ["Si", 0.9998, 0.502, 0.0012], ["Si", 0.1682, 0.8338, 0.9999], ["Si", 0.0004, 0.9984, 0.9997], ["Si", 0.1644, 0.3327, 0.9978], ["Si", 0.3302, 0.6669, 0.0002], ["Si", 0.3293, 0.1653, 0.9996], ["Si", 0.4977, 0.5038, 0.0014], ["Si", 0.6641, 0.8318, 0.0007], ["Si", 0.4981, 0.9984, 0.0013], ["Si", 0.6671, 0.3387, 0.9971], ["Si", 0.8324, 0.6688, 0.0009], ["Si", 0.8352, 0.1664, 0.9981], ["C", 0.1661, 0.6678, 0.0136], ["C", 0.3325, 0.001, 0.013], ["C", 0.1647, 0.167, 0.0125], ["C", 0.3296, 0.4996, 0.0128], ["C", 0.4982, 0.8322, 0.0134], ["C", 0.4989, 0.3344, 0.0118], ["C", 0.6658, 0.6672, 0.0138], ["C", 0.833, 0.9999, 0.0123], ["C", 0.6678, 0.1694, 0.0114], ["C", 0.8315, 0.5009, 0.0127], ["C", 0.0011, 0.8337, 0.0129], ["C", 0.999, 0.3331, 0.0122], ["Si", 0.1668, 0.667, 0.0521], ["Si", 0.3327, 0.0, 0.0519], ["Si", 0.1662, 0.167, 0.0515], ["Si", 0.3319, 0.4995, 0.0517], ["Si", 0.4995, 0.8327, 0.0521], ["Si", 0.5002, 0.3333, 0.0514], ["Si", 0.6666, 0.6668, 0.0523], ["Si", 0.8335, 0.0005, 0.0516], ["Si", 0.6676, 0.168, 0.0512], ["Si", 0.8322, 0.4995, 0.0517], ["Si", 0.0005, 0.8334, 0.0518], ["Si", 0.9998, 0.3326, 0.0514], ["C", 0.1667, 0.5, 0.0648], ["C", 0.3333, 0.8333, 0.0648], ["C", 0.1667, 1.0, 0.0648], ["C", 0.3333, 0.3333, 0.0648], ["C", 0.5, 0.6667, 0.0648], ["C", 0.5, 0.1667, 0.0648], ["C", 0.6667, 0.5, 0.0648], ["C", 0.8333, 0.8333, 0.0648], ["C", 0.6667, 1.0, 0.0648], ["C", 0.8333, 0.3333, 0.0648], ["C", 0.0, 0.6667, 0.0648], ["C", 0.0, 0.1667, 0.0648], ["Si", 0.1667, 0.5, 0.1038], ["Si", 0.3333, 0.8333, 0.1038], ["Si", 0.1667, 1.0, 0.1038], ["Si", 0.3333, 0.3333, 0.1038], ["Si", 0.5, 0.6667, 0.1038], ["Si", 0.5, 0.1667, 0.1038], ["Si", 0.6667, 0.5, 0.1038], ["Si", 0.8333, 0.8333, 0.1038], ["Si", 0.6667, 1.0, 0.1038], ["Si", 0.8333, 0.3333, 0.1038], ["Si", 0.0, 0.6667, 0.1038], ["Si", 0.0, 0.1667, 0.1038], ["C", 0.1667, 0.6667, 0.1169], ["C", 0.3333, 0.0, 0.1169], ["C", 0.1667, 0.1667, 0.1169], ["C", 0.3333, 0.5, 0.1169], ["C", 0.5, 0.8333, 0.1169], ["C", 0.5, 0.3333, 0.1169], ["C", 0.6667, 0.6667, 0.1169], ["C", 0.8333, 0.0, 0.1169], ["C", 0.6667, 0.1667, 0.1169], ["C", 0.8333, 0.5, 0.1169], ["C", 0.0, 0.8333, 0.1169], ["C", 0.0, 0.3333, 0.1169], ["Si", 0.1667, 0.6667, 0.1558], ["Si", 0.3333, 0.0, 0.1558], ["Si", 0.1667, 0.1667, 0.1558], ["Si", 0.3333, 0.5, 0.1558], ["Si", 0.5, 0.8333, 0.1558], ["Si", 0.5, 0.3333, 0.1558], ["Si", 0.6667, 0.6667, 0.1558], ["Si", 0.8333, 0.0, 0.1558], ["Si", 0.6667, 0.1667, 0.1558], ["Si", 0.8333, 0.5, 0.1558], ["Si", 0.0, 0.8333, 0.1558], ["Si", 0.0, 0.3333, 0.1558], ["C", 1.0, 0.5, 0.1686], ["C", 0.1667, 0.8333, 0.1686], ["C", 0.0, 0.0, 0.1686], ["C", 0.1667, 0.3333, 0.1686], ["C", 0.3333, 0.6667, 0.1686], ["C", 0.3333, 0.1667, 0.1686], ["C", 0.5, 0.5, 0.1686], ["C", 0.6667, 0.8333, 0.1686], ["C", 0.5, 1.0, 0.1686], ["C", 0.6667, 0.3333, 0.1686], ["C", 0.8333, 0.6667, 0.1686], ["C", 0.8333, 0.1667, 0.1686], ["Si", 1.0, 0.5, 0.2077], ["Si", 0.1667, 0.8333, 0.2077], ["Si", 0.0, 0.0, 0.2077], ["Si", 0.1667, 0.3333, 0.2077], ["Si", 0.3333, 0.6667, 0.2077], ["Si", 0.3333, 0.1667, 0.2077], ["Si", 0.5, 0.5, 0.2077], ["Si", 0.6667, 0.8333, 0.2077], ["Si", 0.5, 1.0, 0.2077], ["Si", 0.6667, 0.3333, 0.2077], ["Si", 0.8333, 0.6667, 0.2077], ["Si", 0.8333, 0.1667, 0.2077], ["C", 0.1667, 0.6667, 0.2207], ["C", 0.3333, 0.0, 0.2207], ["C", 0.1667, 0.1667, 0.2207], ["C", 0.3333, 0.5, 0.2207], ["C", 0.5, 0.8333, 0.2207], ["C", 0.5, 0.3333, 0.2207], ["C", 0.6667, 0.6667, 0.2207], ["C", 0.8333, 0.0, 0.2207], ["C", 0.6667, 0.1667, 0.2207], ["C", 0.8333, 0.5, 0.2207], ["C", 0.0, 0.8333, 0.2207], ["C", 0.0, 0.3333, 0.2207], ["H", 0.1667, 0.6667, 0.2428], ["H", 0.3333, 0.0, 0.2428], ["H", 0.1667, 0.1667, 0.2428], ["H", 0.3333, 0.5, 0.2428], ["H", 0.5, 0.8333, 0.2428], ["H", 0.5, 0.3333, 0.2428], ["H", 0.6667, 0.6667, 0.2428], ["H", 0.8333, 0.0, 0.2428], ["H", 0.6667, 0.1667, 0.2428], ["H", 0.8333, 0.5, 0.2428], ["H", 0.0, 0.8333, 0.2428], ["H", 0.0, 0.3333, 0.2428], ["N", 0.2242, 0.8976, 0.7992], ["N", 0.1387, 0.1844, 0.7973], ["Y", 0.0168, 0.6778, 0.6297], ["O", 0.5707, 0.0361, 0.828], ["Y", 0.9969, 0.6659, 0.9411], ["Y", 0.8555, 0.7801, 0.8759], ["Zn", 0.6602, 0.1633, 0.9538], ["N", 0.8372, 0.1647, 0.9609], ["N", 0.0589, 0.412, 0.7085], ["N", 0.4924, 0.8908, 0.7685], ["Zn", 0.5576, 0.7571, 0.7796], ["Zn", 0.1853, 0.589, 0.7272], ["N", 0.7613, 0.9022, 0.7936], ["Zn", 0.6101, 0.8504, 0.8932], ["Zn", 0.6409, 0.5609, 0.7398], ["O", 0.263, 0.0088, 0.8593], ["Zn", 0.314, 0.2594, 0.7282], ["Zn", 0.8054, 0.4196, 0.7747], ["N", 0.4546, 0.0471, 0.7077], ["Y", 0.3577, 0.8539, 0.936], ["O", 0.3634, 0.3251, 0.8543], ["Zn", 0.4152, 0.5634, 0.6901], ["Zn", 0.5292, 0.3046, 0.6205], ["N", 0.1585, 0.7578, 0.7323], ["Zn", 0.4542, 0.8829, 0.6843], ["Zn", 0.3731, 0.5176, 0.76], ["O", 0.762, 0.3334, 0.6676], ["N", 0.5036, 0.4384, 0.9142], ["O", 0.8309, 0.6735, 0.967], ["Y", 0.1191, 0.6528, 0.7943], ["Y", 0.1357, 0.3105, 0.6746], ["Zn", 0.5966, 0.188, 0.6816], ["Zn", 0.6983, 0.015, 0.7687], ["O", 0.9913, 0.9834, 0.5993], ["Zn", 0.151, 0.1567, 0.9444], ["Zn", 0.0637, 0.5848, 0.8818], ["O", 0.6741, 0.7939, 0.8591], ["Zn", 0.3353, 0.2954, 0.8958], ["Y", 0.498, 0.0831, 0.8676], ["O", 0.3265, 0.669, 0.9663], ["Zn", 0.1792, 0.5065, 0.6178], ["N", 0.1557, 0.3317, 0.6017], ["Y", 0.1514, 0.1378, 0.8475], ["O", 0.6914, 0.3392, 0.5998], ["Zn", 0.9732, 0.7292, 0.7425], ["O", 0.063, 0.506, 0.6488], ["O", 0.8008, 0.891, 0.9124], ["Zn", 0.9443, 0.4655, 0.6844], ["N", 0.1632, 0.334, 0.9618], ["O", 0.8489, 0.666, 0.5999], ["O", 0.689, 0.0541, 0.8819], ["O", 0.6648, 0.8242, 0.9669], ["O", 0.9991, 0.5088, 0.5985], ["Zn", 0.8268, 0.819, 0.6167], ["O", 0.4317, 0.4685, 0.7246], ["Zn", 0.5171, 0.3741, 0.7835], ["Zn", 0.5363, 0.1954, 0.7354], ["Y", 0.7426, 0.9936, 0.8384], ["O", 0.6623, 0.827, 0.598], ["Zn", 0.8215, 0.9717, 0.6606], ["O", 0.1968, 0.1646, 0.6984], ["Zn", 0.232, 0.0694, 0.7863], ["O", 0.9997, 0.993, 0.9658], ["Y", 0.8327, 0.4206, 0.8376], ["O", 0.1677, 0.8285, 0.5995], ["O", 0.6773, 0.3865, 0.7449], ["O", 0.6775, 0.4092, 0.8063], ["N", 0.7371, 0.7745, 0.6541], ["O", 0.2063, 0.5227, 0.7699], ["Y", 0.5058, 0.6735, 0.6302], ["N", 0.5592, 0.5771, 0.7787], ["O", 0.7518, 0.5861, 0.8488], ["Zn", 0.1269, 0.7751, 0.694], ["O", 0.4969, 0.9928, 0.9676], ["N", 0.0535, 0.6254, 0.8419], ["O", 0.9361, 0.3828, 0.7969], ["O", 0.9425, 0.6453, 0.6755], ["Y", 0.3463, 0.9924, 0.6251], ["Zn", 0.8068, 0.7094, 0.6833], ["Zn", 0.9578, 0.0237, 0.7937], ["O", 0.6524, 0.313, 0.8686], ["Zn", 0.0865, 0.3308, 0.789], ["O", 0.3863, 0.2078, 0.7604], ["N", 0.1375, 0.1331, 0.9018], ["O", 0.3203, 0.1641, 0.9657], ["Zn", 0.3687, 0.8812, 0.7383], ["N", 0.3417, 0.176, 0.603], ["Zn", 0.1356, 0.8381, 0.8377], ["Y", 0.8549, 0.3203, 0.6281], ["O", 0.0013, 0.5086, 0.9676], ["N", 0.3489, 0.473, 0.6545], ["Zn", 0.5606, 0.438, 0.8563], ["Zn", 0.9298, 0.246, 0.7238], ["Zn", 0.6527, 0.995, 0.6167], ["N", 0.9303, 0.1638, 0.6551], ["Zn", 0.2182, 0.9929, 0.9003], ["N", 0.9562, 0.4093, 0.9064], ["Y", 0.9214, 0.1728, 0.8963], ["Zn", 0.3189, 0.3371, 0.6198], ["Zn", 0.9952, 0.1518, 0.6163], ["O", 0.9565, 0.1658, 0.8534], ["O", 0.5074, 0.5056, 0.6007], ["O", 0.5148, 0.8934, 0.6475], ["Zn", 0.4251, 0.954, 0.8005], ["O", 0.4296, 0.0548, 0.9105], ["O", 0.4978, 0.5152, 0.9673], ["O", 0.342, 0.6708, 0.5999], ["O", 0.8195, 0.0675, 0.7368], ["Zn", 0.4807, 0.3269, 0.9491], ["N", 0.6661, 0.3439, 0.9602], ["O", 0.967, 0.8923, 0.8371], ["Zn", 0.3024, 0.0771, 0.6829], ["O", 0.3864, 0.7117, 0.7071], ["N", 0.8212, 0.1479, 0.5999], ["O", 0.2053, 0.8848, 0.6617], ["Zn", 0.8196, 0.9005, 0.7288], ["O", 0.821, 0.624, 0.9104], ["O", 0.4536, 0.7284, 0.9156], ["N", 0.8108, 0.7277, 0.7239], ["O", 0.9174, 0.645, 0.7803], ["O", 0.1528, 0.7772, 0.9069], ["O", 0.4583, 0.1836, 0.6548], ["Y", 0.3347, 0.5142, 0.9381], ["Zn", 0.8294, 0.9885, 0.9492], ["Y", 0.7719, 0.6836, 0.8079], ["O", 0.1744, 0.8292, 0.966], ["Y", 0.6744, 0.6712, 0.9375], ["O", 0.4995, 0.9992, 0.5966], ["Zn", 0.9975, 0.3533, 0.9462], ["Y", 0.7084, 0.3885, 0.9117]]}, "definitions": "The barrier for holes is the channel's valence edge less the insulator's, and that for electrons is the insulator's conduction edge less the channel's. By our own rule, the glass's valence edge passes over one filled level for every 20 anions, which in oxides usually puts it 0.2 to 0.7 eV under the highest, and with nitrogen can put it further. Its conduction edge passes over up to as many empty levels that are spread over fewer than ten atoms.", "notes_on_the_results": {"known_limit": "Against 12 measured cases on GaN and SiC, ten of this method's conduction edges were within about 0.8 eV, as often high as low. MgO's was about 3 eV too low, and that of an oxide of Al and Ti 1.5 eV too high. So a change in the barrier for electrons between insulators was no better than predicting none. "}, "run_times": ["r²SCAN and HSE06 on the channel's crystal (8 atoms): 8 s on 16 vCPUs (Intel Xeon).", "melt, quench and vibrations of the glass with PET-MAD, 6 runs (126 atoms): 3,114 to 3,399 s each on 4 vCPUs (AMD EPYC).", "r²SCAN relaxation of the glass in the DFT code, 6 runs (126 atoms): 199 to 712 s each on 16 vCPUs (AMD EPYC, Intel Xeon).", "levels of the glass in the DFT code, once with HSE06 and twice with dielectric-dependent PBE0, 6 runs (126 atoms): 423 to 978 s each on 16 vCPUs (AMD EPYC, Intel Xeon).", "melt and quench of the insulator on the channel with PET-MAD, 10 runs (298 atoms): 937 to 2,145 s each on 16 vCPUs (AMD EPYC).", "r²SCAN relaxation of the stack in the DFT code, 10 runs (394 atoms): 238 to 745 s each on 16 vCPUs (AMD EPYC, Intel Xeon)."]}